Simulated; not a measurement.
{"formula": "SrZnSnF6", "space_group": "P312", "property": "effective masses", "method": {"name": "r²SCAN without spin–orbit coupling or phonons, as the bare bands' conductivity masses, averaged over each edge's carriers at 300 K", "program": "The DFT code and BoltzTraP2 26.3.1", "known_error": "In our tests against HSE06 with spin–orbit coupling, r²SCAN's mean masses were 8% off for the electrons of 12 semiconductors and 13% off for the holes of nine, which were mostly too light."}, "notes": ["A carrier's mass is the harmonic mean over directions.", "The distance to the next band is the least at one k-point, among the states within 0.1 eV of the edge.", "Spin–orbit coupling on its heavy atoms can change the masses markedly.", "Coordinates of k are in the reciprocal axes of the conventional cell.", "The remaining notes are on the crystal's structure and ground state.", "The gap of a halide in r²SCAN is typically 25 to 35% too narrow, by our tests."], "structure": {"cell": {"a": 5.808, "c": 4.974}, "sites": [["Sr", "1a", 0, 0, 0], ["Zn", "1c", "1/3", "2/3", 0], ["Sn", "1f", "2/3", "1/3", 0.5], ["F", "6l", 0.0329, 0.3791, 0.2282]], "relaxed_in": "r²SCAN", "starting_structure": "a calculated one from the Alexandria database"}, "values": {"electron_mass_mₑ": 0.71, "electron_masses_by_direction_mₑ": {"in the ab plane": 0.78, "along c": 0.6}, "electron_density_of_states_mass_mₑ": 0.7, "effective_density_of_conduction_states_at_300_K_per_cm3": 1.5e+19, "conduction_bottom_at": "A", "distance_to_the_next_conduction_band_eV": 1.7, "hole_mass_mₑ": 1.4, "hole_masses_by_direction_mₑ": {"in the ab plane": 1.3, "along c": 1.4}, "hole_density_of_states_mass_mₑ": 2.0, "effective_density_of_valence_states_at_300_K_per_cm3": 7.3e+19, "valence_top_at": "near k = (0.66, −0.32, 0.28)", "distance_to_the_next_valence_band_eV": 2.18}, "ground_state": {"method": "r²SCAN", "program": "dft", "energy_above_hull_meV_per_atom": 151, "magnetic_order": "none"}, "run_times": {"this_property": ["r²SCAN single point with band energies, 3 runs (9 atoms, 80 k-points): from 8 s (bands at 1 k-point) to 14 s (bands at 44 k-points) on 4 vCPUs (AMD EPYC), summing to 35 s.", "r²SCAN single point with band energies, 3 runs (9 atoms, 80 k-points): from 8 s (bands at 191 k-points) to 10 s (bands at 320 k-points) on 16 vCPUs (AMD EPYC), summing to 28 s.", "BoltzTraP2, band interpolation and Boltzmann transport (9 atoms, 2 bands, 251 irreducible k-points): 6 s on 4 vCPUs (AMD EPYC).", "Together these used 10 vCPU-minutes."]}}